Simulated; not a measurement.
{"formula": "CsSbS2", "space_group": "P2_1/c", "property": "orbital make-up of the electronic states", "method": {"name": "r²SCAN+rVV10, with Löwdin's projections of the states", "program": "our DFT code", "known_error": "In our tests on 61 crystals, our DFT code and VASP agreed within 0.05 eV on a centre and 1 point on a share nine times in ten, but another choice of orbitals often changes a share by 10 to 60% of itself, and typically moves a centre by 0.1 eV, or by 0.3 for an early metal's d and 0.7 for a metal's p."}, "notes": ["Our DFT code projects the states on free atoms' orbitals, made orthogonal by Löwdin's method, and our own script averages over energy, so counts and shares are approximate.", "A shell's centre is the mean energy of the middle 80% of its filled states, over all its element's atoms, and its marks are the means around their 10% and 90% points. Its count includes its share of the bonds, so a formally empty shell has one too.", "Energies are from the valence-band top, and states are counted down to −17 eV. A shell may have gaps between its marks, so its centre is a mean and needn't be a level. Weight in a distant band can pull a mark far out, and the centre too.", "The shares of the highest filled and the lowest empty state are means over any states that are degenerate with them. Those within 0.3 eV can differ, since a flatter band nearby can outweigh that state.", "The rest of the states lies in shells that aren't named, such as most elements' outer s, or in no orbital, as between the atoms. Most metals' empty p shells aren't projected on, so their neighbours' counts and shares take in part of that weight.", "The empty d shell of Cs isn't projected on, so the other atoms' shares take in part of that weight.", "These states are calculated without spin–orbit coupling, which would split Cs 5p and Sb 5p.", "The remaining notes are on the crystal's structure and ground state.", "The gap in r²SCAN+rVV10 is typically 20 to 30% too narrow, by our tests."], "values": {"filled_shells": {"Cs 5p": {"electrons_per_atom": 6.0, "centre_eV": -7.93, "lower_mark_eV": -8.2, "upper_mark_eV": -7.6}, "Sb 5s": {"electrons_per_atom": 1.8, "centre_eV": -8.2, "lower_mark_eV": -13.4, "upper_mark_eV": -1.2}, "Sb 5p": {"electrons_per_atom": 2.5, "centre_eV": null, "lower_mark_eV": null, "upper_mark_eV": -1.2}, "S 3p": {"electrons_per_atom": 4.8, "centre_eV": -1.94, "lower_mark_eV": -5.0, "upper_mark_eV": -0.4}}, "shares_within_0.3_eV_of_the_valence_band_top_percent": {"S 3p": 74, "Sb 5p": 11, "Sb 5s": 10, "the rest": 4}, "shares_within_0.3_eV_of_the_conduction_band_bottom_percent": {"Sb 5p": 43, "S 3p": 27, "Sb 5s": 8, "the rest": 23}, "shares_of_the_highest_filled_state_percent": {"S 3p": 73, "Sb 5p": 15, "Sb 5s": 9, "the rest": 3}, "shares_of_the_lowest_empty_state_percent": {"Sb 5p": 40, "S 3p": 24, "Sb 5s": 10, "the rest": 26}}, "structure": {"cell": {"a": 7.539, "b": 9.802, "c": 7.121, "beta": 102.32}, "sites": [["Cs", "4e", 0.1564, 0.0688, 0.2896], ["Sb", "4e", 0.4059, 0.6675, 0.3617], ["S", "4e", 0.1849, 0.7452, 0.547], ["S", "4e", 0.3174, 0.0655, 0.8019]], "relaxed_in": "r²SCAN+rVV10", "starting_structure": "a measured one from the Crystallography Open Database"}, "ground_state": {"method": "r²SCAN+rVV10", "program": "our DFT code", "energy_above_hull_meV_per_atom": 0, "magnetic_order": "none"}, "notes_on_the_results": {"notes": ["Part of Sb 5p lies far down, among the s bands, which pull its lower mark down to −11.7 eV, and can pull its centre too, which comes out at −4.00 eV, so neither is given as a value.", "The highest energy at which Cs 5p holds most of the states is −7.55 eV, with no empty range between that and the next filled states."]}, "run_times": {"this_property": ["Our DFT code, r²SCAN+rVV10 single point with density of states (16 atoms, 48 k-points, 384-point k-mesh for the density of states): 53 s on 16 vCPUs (AMD EPYC)."]}}